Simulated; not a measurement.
{"material": "amorphous SiO₂/largely crystalline HfO₂ with an oxide layer of Ho, at 3.6×10¹⁴ cations/cm²", "family": "thinner and thicker dipole layers between amorphous silica and largely crystalline hafnia", "design": {"dopant": "Ho", "codopant": null, "share": 50, "cations": 4}, "added_cations_1e14_per_cm2": {"Ho": 3.63}, "method": "Learned potentials made this structure. NEP89 quenched the two films, and PET-MAD relaxed them, and then, with every mass set to 25 u, melted the middle of the stack at 5000 K, held it at 3200 K for 4.5 ps, cooled it to 1400 K in 9 ps and then to 100 K, and relaxed it. r²SCAN in our DFT code at 500 eV (PAW, Γ point, dipole correction) then relaxed it for up to 12 steps, towards 0.12 eV/Å. Atoms tagged 0 stayed where the potentials put them, and those tagged 2 moved as one body. The undoped stacks' and crystalline oxides' values were calculated beforehand in our DFT code, with the same PAW files. A threshold shift is the vacuum step of a blank, which is the same stack with a layer of HfO₂, less this stack's. The learned potential is poor for open 4f shells, so it melted Y in place of Ho, and only the DFT relaxation tells the two apart. There Ho is trivalent, with its 4f electrons held in the core, so their levels are left out of the gap. The blank's layer has as many cations as this one. What HSE06 adds to the blank is taken from a blank with eight. No cell was tested for whether bonds still join the silica to the hafnia.", "check_against_measurements": "At this dose the method failed its check. With La, Al and Y, mean shifts from the blank were 0.165 V off, where predicting no shift gives 0.166, though the three came out in the measured order. From the stack with no layer, which wasn't the check's zero, they were 0.05 V off. The measured values were interpolated or scaled from other doses, and the other elements and quantities are unchecked at this one. No measured shift was compared for Ho.", "limits": "There is no silicon channel, gate metal or fixed charge, and the layer was put at the interface by hand. The potentials have no explicit long-range electrostatics. PET-MAD's energies favour large dipoles more than r²SCAN's do, so it probably exaggerates differences between layers. The slab's free faces can set its gap. The melt's height is fixed by an assumed volume for each oxide, which the added thickness mostly repeats.", "note": "This is one small glass. Its step scatters from glass to glass by 0.6 to 1.2 V, depending on the layer, so only the mean of many is a prediction. A state's shares are as our DFT code divides it among the atoms, and another division would give other shares.", "caution": "Some of these results are doubtful; see the notes after them.", "zero_of_the_shifts": "The blank only adds HfO₂ to HfO₂, which should shift nothing, yet its vacuum step lies 0.21 ± 0.05 V from that of the stack with no layer, for an unknown cause. So the zero of these shifts is unsure by about that much, and those from the blank were mostly more negative than the measured ones. This layer's mean shift is negative from the blank and positive from the stack with no layer, so the calculation doesn't show which way it moves a threshold.", "threshold_shift_of_all_cells_V": {"mean": -0.063, "standard_error": 0.062, "cells": 128, "mean_from_the_stack_with_no_layer": 0.15}, "r2SCAN": {"vacuum_step_hafnia_less_silica_eV": -0.935, "slab_gap_eV": 3.88, "highest_filled_state_shares": {"O": 0.95, "Si": 0.03, "Hf": 0.01, "Ho": 0.01}, "lowest_empty_state_shares": {"O": 0.5, "Si": 0.49, "Hf": 0.0, "Ho": 0.0}, "threshold_shift_V": -0.024, "largest_force_left_eV_per_angstrom": 0.118, "dopants": {"Ho": {"effective_coordination_number": 4.84, "oxygen_bond_angstrom": 2.212, "share_of_its_oxygens_on_Si": 0.57, "share_of_its_oxygens_on_Hf": 0.71}}, "Si_O_Si_bridges": 40, "oxygens_on_one_Si": 15, "O_O_bonds": 0}, "structure_from_the_learned_potentials": {"cell_angstrom": [10.5, 10.5, 28.0], "elements": "O O O Si O O Si Si O O O O O O Si O O Si Si O O O Si O O Si Si Si Si O O O Si Si O O O O O O O O O Si O Si O O O O O O Si Si Si O Si O Si O Si O O Si O Si Si O O O O O O O Hf O O O Hf O O O Hf O O O O Hf Hf Hf O Hf Hf Hf O Hf Hf O Hf O Hf Hf O O O Hf Hf O O O O O Hf O O O Hf O O O Hf Hf O Hf O Hf Hf O O O O O O O O O Hf O O O O O O O O Ho O Ho O Ho O O O Ho", "tags": "0010101110110011100001100000111101010111100011001100110001111111000011002121222112111212221121211121112122122111121222122221211111122211222212121111111111", "positions_angstrom": [[1.993, 1.491, 8.94], [4.124, 2.274, 7.543], [1.345, 10.244, 11.891], [9.264, 4.665, 6.019], [8.578, 10.079, 10.788], [5.684, 2.677, 5.512], [4.536, 10.216, 9.551], [5.742, 6.398, 12.64], [9.839, 1.713, 11.652], [8.797, 4.752, 7.574], [4.82, 10.269, 13.011], [1.2, 5.81, 9.78], [2.145, 7.383, 8.004], [10.11, 0.345, 8.696], [7.589, 6.477, 10.01], [9.132, 10.038, 16.9], [3.574, 3.321, 9.873], [0.971, 0.713, 7.933], [4.201, 2.12, 5.938], [4.209, 0.537, 5.575], [8.827, 8.846, 6.029], [6.521, 6.571, 11.218], [8.67, 9.61, 9.258], [0.707, 1.694, 6.65], [6.186, 9.282, 6.008], [2.077, 8.446, 6.771], [9.853, 7.606, 6.338], [4.667, 9.713, 6.396], [4.484, 2.364, 10.924], [4.253, 5.886, 12.443], [8.902, 5.782, 10.68], [6.999, 5.242, 9.042], [0.854, 7.152, 8.968], [9.012, 4.221, 11.154], [7.365, 2.613, 7.643], [5.567, 7.998, 13.057], [4.688, 10.034, 7.985], [2.983, 9.877, 9.87], [1.175, 6.441, 12.445], [0.921, 8.322, 10.145], [3.227, 8.462, 11.948], [10.065, 7.369, 7.965], [2.804, 2.816, 5.364], [7.881, 3.848, 8.56], [5.018, 1.2, 9.899], [8.384, 3.759, 14.233], [1.689, 9.894, 7.375], [1.978, 3.761, 7.641], [0.115, 4.073, 11.132], [8.095, 7.995, 9.472], [3.549, 8.567, 6.095], [7.71, 10.076, 8.032], [2.084, 9.123, 10.971], [1.227, 5.287, 11.34], [2.926, 2.761, 8.51], [8.186, 3.61, 5.346], [1.425, 3.113, 6.256], [5.371, 9.206, 10.536], [8.942, 0.508, 12.082], [7.597, 0.766, 12.951], [4.807, 8.99, 12.039], [8.514, 4.037, 12.649], [5.717, 2.83, 11.83], [0.994, 0.031, 13.493], [9.304, 6.249, 5.602], [7.235, 2.443, 6.02], [7.643, 9.903, 6.421], [7.726, 0.898, 5.73], [8.417, 3.272, 9.963], [2.289, 4.259, 12.017], [0.268, 4.088, 5.686], [0.856, 7.983, 5.787], [8.194, 4.779, 22.602], [9.525, 8.616, 19.059], [1.65, 3.027, 22.226], [3.954, 4.265, 14.653], [8.191, 1.28, 22.597], [0.178, 10.028, 20.84], [9.564, 8.277, 21.127], [6.44, 0.628, 15.4], [1.734, 9.669, 14.576], [0.176, 3.029, 20.838], [7.81, 9.831, 18.588], [6.458, 5.72, 13.9], [1.378, 4.584, 17.99], [2.901, 10.034, 20.642], [4.157, 8.09, 19.02], [1.65, 10.028, 22.228], [1.65, 6.526, 22.221], [6.901, 6.527, 22.229], [1.155, 2.375, 16.54], [2.693, 5.741, 13.699], [4.316, 8.279, 21.124], [10.41, 3.981, 16.295], [2.944, 8.28, 22.594], [5.717, 1.568, 13.463], [5.898, 6.424, 18.601], [6.78, 1.049, 18.206], [6.897, 3.027, 22.226], [4.173, 10.09, 16.783], [7.537, 3.056, 18.529], [2.338, 2.762, 18.39], [0.501, 1.278, 22.654], [1.704, 8.697, 18.041], [2.944, 4.777, 22.592], [9.564, 1.278, 21.126], [5.706, 4.69, 15.445], [5.753, 8.281, 22.654], [5.426, 3.026, 20.836], [9.41, 0.98, 19.081], [9.236, 3.477, 17.796], [6.862, 3.152, 14.39], [5.204, 1.431, 16.843], [2.903, 6.529, 20.638], [4.19, 5.128, 19.017], [5.429, 6.529, 20.839], [4.312, 1.277, 21.126], [0.503, 4.78, 22.652], [4.235, 1.615, 14.851], [8.152, 10.028, 20.643], [6.899, 10.028, 22.226], [9.562, 4.778, 21.127], [8.194, 8.278, 22.6], [2.541, 2.746, 15.077], [0.503, 8.275, 22.652], [0.143, 10.055, 18.25], [3.275, 9.894, 18.534], [3.603, 2.83, 16.923], [9.404, 2.601, 14.863], [1.687, 0.842, 18.568], [7.06, 4.903, 18.922], [8.151, 6.528, 20.644], [0.179, 6.527, 20.832], [5.752, 4.778, 22.651], [4.163, 1.294, 18.932], [6.254, 3.246, 16.911], [4.315, 4.777, 21.122], [5.75, 1.277, 22.652], [2.897, 3.023, 20.639], [2.943, 1.279, 22.602], [6.767, 8.235, 18.434], [8.148, 3.031, 20.642], [1.374, 1.611, 13.709], [5.43, 10.029, 20.833], [8.833, 4.917, 15.272], [3.784, 9.102, 14.846], [3.122, 7.12, 15.009], [8.522, 0.631, 15.124], [1.401, 4.47, 14.889], [2.551, 6.454, 18.434], [5.434, 6.146, 16.726], [9.833, 10.285, 13.393], [3.463, 1.725, 11.966], [1.424, 2.248, 11.501]]}, "structure_after_r2SCAN": {"cell_angstrom": [10.5, 10.5, 28.0], "elements": "O O O Si O O Si Si O O O O O O Si O O Si Si O O O Si O O Si Si Si Si O O O Si Si O O O O O O O O O Si O Si O O O O O O Si Si Si O Si O Si O Si O O Si O Si Si O O O O O O O Hf O O O Hf O O O Hf O O O O Hf Hf Hf O Hf Hf Hf O Hf Hf O Hf O Hf Hf O O O Hf Hf O O O O O Hf O O O Hf O O O Hf Hf O Hf O Hf Hf O O O O O O O O O Hf O O O O O O O O Ho O Ho O Ho O O O Ho", "tags": "0010101110110011100001100000111101010111100011001100110001111111000011002121222112111212221121211121112122122111121222122221211111122211222212121111111111", "positions_angstrom": [[1.993, 1.491, 8.94], [4.124, 2.274, 7.543], [1.273, 10.249, 11.856], [9.264, 4.665, 6.019], [8.511, 10.06, 10.763], [5.684, 2.677, 5.512], [4.496, 10.216, 9.547], [5.619, 6.35, 12.587], [9.76, 1.696, 11.619], [8.797, 4.752, 7.574], [4.657, 10.211, 12.947], [1.174, 5.798, 9.763], [2.145, 7.383, 8.004], [10.11, 0.345, 8.696], [7.533, 6.445, 10.016], [8.695, 9.892, 16.806], [3.551, 3.366, 9.857], [0.971, 0.713, 7.933], [4.201, 2.12, 5.938], [4.209, 0.537, 5.575], [8.827, 8.846, 6.029], [6.399, 6.531, 11.162], [8.637, 9.564, 9.256], [0.707, 1.694, 6.65], [6.186, 9.282, 6.008], [2.077, 8.446, 6.771], [9.853, 7.606, 6.338], [4.667, 9.713, 6.396], [4.468, 2.424, 10.88], [4.111, 5.877, 12.428], [8.817, 5.739, 10.728], [6.98, 5.221, 9.018], [0.854, 7.152, 8.968], [8.956, 4.163, 11.154], [7.365, 2.613, 7.643], [5.49, 7.951, 13.017], [4.688, 10.034, 7.985], [2.941, 9.892, 9.872], [1.039, 6.382, 12.412], [0.873, 8.325, 10.126], [3.14, 8.406, 11.901], [10.065, 7.369, 7.965], [2.804, 2.816, 5.364], [7.881, 3.848, 8.56], [4.95, 1.208, 9.889], [8.192, 3.635, 14.191], [1.689, 9.894, 7.375], [1.978, 3.761, 7.641], [0.056, 4.02, 11.04], [8.061, 7.95, 9.462], [3.549, 8.567, 6.095], [7.71, 10.076, 8.032], [2.026, 9.127, 10.95], [1.146, 5.237, 11.307], [2.926, 2.761, 8.51], [8.186, 3.61, 5.346], [1.425, 3.113, 6.256], [5.32, 9.186, 10.514], [8.806, 0.527, 12.042], [7.419, 0.752, 12.856], [4.723, 8.929, 11.997], [8.47, 3.955, 12.644], [5.712, 2.883, 11.755], [0.827, 0.034, 13.435], [9.304, 6.249, 5.602], [7.235, 2.443, 6.02], [7.643, 9.903, 6.421], [7.726, 0.898, 5.73], [8.366, 3.237, 9.952], [2.186, 4.197, 12.007], [0.268, 4.088, 5.686], [0.856, 7.983, 5.787], [7.63, 4.603, 22.497], [8.999, 8.441, 18.962], [1.086, 2.851, 22.121], [3.77, 4.221, 14.607], [7.628, 1.104, 22.493], [-0.386, 9.852, 20.736], [9.001, 8.101, 21.022], [6.124, 0.519, 15.278], [1.582, 9.681, 14.512], [-0.388, 2.853, 20.734], [7.315, 9.653, 18.468], [6.336, 5.636, 13.822], [0.998, 4.452, 17.903], [2.337, 9.858, 20.538], [3.639, 7.938, 18.922], [1.087, 9.852, 22.124], [1.087, 6.35, 22.117], [6.337, 6.351, 22.125], [0.859, 2.278, 16.429], [2.541, 5.714, 13.695], [3.753, 8.103, 21.02], [10.138, 3.891, 16.287], [2.381, 8.104, 22.49], [5.458, 1.554, 13.36], [5.477, 6.214, 18.561], [6.311, 0.894, 18.135], [6.334, 2.851, 22.122], [3.804, 9.983, 16.713], [7.2, 2.859, 18.409], [1.949, 2.577, 18.289], [-0.062, 1.102, 22.55], [1.217, 8.535, 17.953], [2.381, 4.601, 22.488], [9.0, 1.102, 21.022], [5.546, 4.608, 15.356], [5.19, 8.105, 22.55], [4.863, 2.85, 20.732], [8.876, 0.836, 18.972], [8.909, 3.406, 17.766], [6.669, 3.051, 14.297], [4.849, 1.317, 16.726], [2.339, 6.353, 20.534], [3.717, 4.999, 18.902], [4.865, 6.353, 20.735], [3.748, 1.101, 21.022], [-0.06, 4.604, 22.547], [3.966, 1.565, 14.752], [7.588, 9.852, 20.539], [6.336, 9.852, 22.122], [8.999, 4.602, 21.022], [7.631, 8.102, 22.495], [2.302, 2.741, 15.027], [-0.06, 8.099, 22.548], [-0.342, 9.875, 18.193], [2.796, 9.742, 18.41], [3.28, 2.716, 16.867], [9.146, 2.452, 14.856], [1.2, 0.678, 18.426], [6.607, 4.661, 18.851], [7.587, 6.352, 20.539], [-0.385, 6.351, 20.728], [5.189, 4.602, 22.547], [3.639, 1.145, 18.858], [5.96, 3.084, 16.768], [3.752, 4.601, 21.018], [5.187, 1.101, 22.548], [2.334, 2.847, 20.535], [2.38, 1.103, 22.498], [6.255, 8.076, 18.396], [7.585, 2.855, 20.538], [1.22, 1.616, 13.605], [4.867, 9.853, 20.729], [8.566, 4.793, 15.256], [3.615, 9.106, 14.747], [2.945, 7.14, 14.931], [8.209, 0.497, 15.019], [1.191, 4.467, 14.895], [2.079, 6.332, 18.361], [5.21, 6.011, 16.65], [9.678, 10.28, 13.345], [3.486, 1.794, 11.985], [1.367, 2.208, 11.451]]}, "notes_on_the_results": {"known_limit": "Where our DFT code holds a lanthanide's 4f shell in the core, it uses pslibrary's PAW files with an added f projector. That projector was set by agreement with VASP, so a repeat in VASP isn't wholly independent. "}, "run_times": ["melt and quench of 2 cells with the learned potential PET-MAD, 64 runs (154 atoms): 1,901 to 5,498 s each on 4 vCPUs (AMD EPYC, Intel Xeon).", "r²SCAN relaxation in our DFT code, 128 runs (154 atoms): 103 to 530 s each on 16 vCPUs (AMD EPYC, Intel Xeon).", "HSE06 single point in our DFT code, 4 runs (154 atoms): 610 to 1,066 s each on 16 vCPUs (AMD EPYC, Intel Xeon)."]}